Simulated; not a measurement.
{"formula": "Cu2HgGeSe2S2", "space_group": "C2", "property": "a calculation that gave no result", "of": {"calculation": "the study of a defect in DD-RSH-CAM", "settings": {"put": "vacancy", "on": "S"}}, "method": {"name": "the study of a defect in DD-RSH-CAM, for the crystal as relaxed in r²SCAN", "program": "dft"}, "notes": ["The remaining notes are on the crystal's structure and ground state.", "The ground state's two gaps alone don't show whether spin–orbit coupling has inverted the bands.", "r²SCAN puts Cu's and Ag's filled d levels too high, so such a compound's gap is typically 0.6 to 1.1 eV too narrow, and can close."], "structure": {"cell": {"a": 12.11, "b": 5.64, "c": 5.656, "beta": 117.1}, "sites": [["Cu", "4c", 0.2505, 0, 0.2803], ["Hg", "2a", 0, 0.5024, 0], ["Ge", "2b", 0, 0.0176, 0.5], ["Se", "4c", 0.1398, 0.7805, 0.8652], ["S", "4c", 0.1323, 0.234, 0.4036]], "relaxed_in": "r²SCAN", "starting_structure": "a calculated one from the Open Quantum Materials Database"}, "ground_state": {"method": "r²SCAN", "program": "dft", "energy_above_hull_meV_per_atom": 19, "magnetic_order": "none"}, "notes_on_the_results": {"notes": ["In r²SCAN the crystal has almost no gap, so it has no permittivity from which to take a share of exact exchange."]}}